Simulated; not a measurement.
{"formula": "Y3Rh8Cu", "space_group": "R3m", "property": "Bader charges", "method": {"name": "r²SCAN, with Bader's analysis of the density", "program": "our DFT code", "known_error": "In our tests on over 100 crystals, our DFT code's and VASP's mean charges of an element differed by 0.01 e in the median, and by about 0.3 e at most, in perchlorates, where our DFT code's match a calculation with all the electrons."}, "notes": ["Sites are numbered by element in the order of the structure's list, and are given only where an element's atoms differ by 0.05 e or more.", "A Bader charge is not an oxidation state: in a salt it's usually smaller, and in an alloy it also counts how the atoms share the space.", "Our own script averages the atoms' charges, and gives any maximum of the density on a bond between two like atoms of a non-metal or metalloid to those atoms.", "Electrons between the atoms, as in an electride, count as an atom's unless the density has a maximum there."], "values": {"mean_charges_e": {"Y": 1.72, "Rh": -0.66, "Cu": 0.09}, "charges_of_unlike_sites_e": {"Y1": 1.75, "Y2": 1.7, "Y3": 1.7, "Rh1": -0.52, "Rh2": -0.76, "Rh3": -0.67, "Rh4": -0.66}, "mean_basin_volumes_Å3": {"Y": 14.3, "Rh": 18.3, "Cu": 14.8}}, "structure": {"cell": {"a": 5.246, "c": 25.623}, "sites": [["Y", "3a", 0, 0, 0], ["Y", "3a", 0, 0, 0.1302], ["Y", "3a", 0, 0, 0.5168], ["Rh", "3a", 0, 0, 0.3176], ["Rh", "3a", 0, 0, 0.8179], ["Rh", "9b", 0.1669, 0.8331, 0.4006], ["Rh", "9b", 0.167, 0.833, 0.9022], ["Cu", "3a", 0, 0, 0.6434]], "relaxed_in": "r²SCAN", "starting_structure": "a calculated one from the Alexandria database"}, "ground_state": {"method": "r²SCAN", "program": "our DFT code", "energy_above_hull_meV_per_atom": 58, "magnetic_order": "none"}, "run_times": {"this_property": ["Our DFT code, r²SCAN single point with Bader charges (12 atoms, 500 k-points): 79 s on 4 vCPUs (Intel Xeon)."]}}